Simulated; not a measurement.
{"formula": "LiCu2PSe4", "space_group": "I-42m", "property": "spin–orbit splittings at the band edges", "method": {"name": "r²SCAN with spin–orbit coupling", "program": "dft", "known_error": "In our tests on 11 semiconductors with no atom heavier than tellurium, r²SCAN's split-off energies were typically 5% under the measured ones (in Carrier and Wei, arXiv:cond-mat/0403409), while its gaps are usually too narrow, and its spin splittings have had only one test against measurement (Sakano et al., arXiv:1205.3005)."}, "notes": ["The bands, and so the gap, were made self-consistent with spin–orbit coupling, with no atom moved.", "Coordinates of k are in the reciprocal axes of the conventional cell.", "The remaining notes are on the crystal's structure and ground state.", "r²SCAN puts Cu's and Ag's filled d levels too high, so such a compound's gap is typically 0.6 to 1.1 eV too narrow, and can close."], "caution": "Some of these results are doubtful; see the notes after them.", "structure": {"cell": {"a": 5.736, "c": 10.322}, "sites": [["Li", "2a", 0, 0, 0], ["Cu", "4d", 0, 0.5, 0.25], ["P", "2b", 0, 0, 0.5], ["Se", "8i", 0.2254, 0.2254, 0.3726]], "relaxed_in": "r²SCAN", "starting_structure": "a calculated one from the Alexandria database"}, "values": {"r²SCAN_gap_without_the_coupling_eV": 1.13, "r²SCAN_gap_with_the_coupling_eV": 1.09, "valence_top_at": "Γ", "conduction_bottom_at": "zone-boundary point k = (0.5, 0.5, 0)", "valence_split_off_energy_eV": 0.13, "valence_spin_splitting_meV": 0, "valence_spin_splitting_coefficient_α_eV_Å": 0.08, "conduction_spin_splitting_meV": 0, "conduction_spin_splitting_coefficient_α_eV_Å": 0.05}, "ground_state": {"method": "r²SCAN", "program": "dft", "energy_above_hull_meV_per_atom": 8, "magnetic_order": "none"}, "notes_on_the_results": {"notes": ["r²SCAN's gap with the coupling, 1.09 eV, is well under HSE06's with spin–orbit coupling, 1.85, which can make the spin splittings many times too large.", "Without the coupling, the valence edge at Γ has three levels within 50 meV. With it, the second pair of levels there lies 14 meV lower than the first, and the third 149 meV lower. That fits one threefold level which the crystal field has split, with a split-off energy of 135 meV, though the levels' orbitals weren't examined.", "Without the coupling, the conduction edge isn't a threefold level that lies clear of the other bands, so it gets no split-off energy.", "Spins at the valence edge: the band's two branches lie within 1 meV of each other. Near Γ they part by 2αk, with a linear coefficient α of 0.08 eV Å across [0 0 1] and next to nothing along it. The two branches carry next to no spin.", "Spins at the conduction edge: the band's two branches lie within 1 meV of each other. Near the zone-boundary point k = (0.5, 0.5, 0) they part by 2αk, with a linear coefficient α of 0.05 eV Å across [0 0 1] and next to nothing along it. The spins circle round the point at right angles to k, in Rashba's pattern. Their component along any one axis makes up at most 56% of their squared length, with each direction of k weighted by its splitting squared. The points that are equivalent to it, or nearly, have other axes, and over them all the share is 50%. Rashba's pattern makes up 100% of the spins' squared length, with the same weights."]}, "run_times": {"this_property": ["r²SCAN+SOC single point with band energies (8 atoms, 75 k-points, with a search for the band edges over many further k-points): 27 s on 16 vCPUs (Intel Xeon)."]}}